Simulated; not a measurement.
{"formula": "FeCo2", "space_group": "I4/mmm", "property": "Bader charges", "method": {"name": "r²SCAN, with Bader's analysis of the density", "program": "our DFT code", "known_error": "In our tests on over 100 crystals, our DFT code's and VASP's mean charges of an element differed by 0.01 e in the median, and by about 0.3 e at most, in perchlorates, where our DFT code's match a calculation with all the electrons."}, "notes": ["A Bader charge is not an oxidation state: in a salt it's usually smaller, and in an alloy it also counts how the atoms share the space.", "Our own script averages the atoms' charges, and gives any maximum of the density on a bond between two like atoms of a non-metal or metalloid to those atoms.", "Electrons between the atoms, as in an electride, count as an atom's unless the density has a maximum there.", "The remaining notes are on the crystal's structure and ground state.", "r²SCAN puts the magnetic metals Cr, Fe and Co too low in energy beside many of their compounds, so one that has been made can seem unstable, most of all where that element is among its competing phases.", "r²SCAN can give a metal moments that are too large, or that the real one lacks, and can choose the wrong order."], "structure": {"cell": {"a": 2.82, "c": 8.486}, "sites": [["Fe", "2a", 0, 0, 0], ["Co", "4e", 0, 0, 0.3341]], "relaxed_in": "r²SCAN", "starting_structure": "a calculated one from the Alexandria database"}, "values": {"mean_charges_e": {"Fe": 0.26, "Co": -0.13}, "mean_basin_volumes_Å3": {"Fe": 10.8, "Co": 11.5}}, "ground_state": {"method": "r²SCAN", "program": "our DFT code", "energy_above_hull_meV_per_atom": 7, "magnetic_order": "ferromagnetic"}, "run_times": {"this_property": ["Our DFT code, r²SCAN single point with Bader charges (3 atoms, 6,561 k-points, spin-polarised): 59 s on 4 vCPUs (AMD EPYC)."]}}